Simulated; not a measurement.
{"formula": "HfCoRhPt", "space_group": "Pmmm", "property": "orbital make-up of the electronic states", "method": {"name": "r²SCAN, with Löwdin's projections of the states", "program": "our DFT code", "known_error": "In our tests on 61 crystals, our DFT code and VASP agreed within 0.05 eV on a centre and 1 point on a share nine times in ten, but another choice of orbitals often changes a share by 10 to 60% of itself, and typically moves a centre by 0.1 eV, or by 0.3 for an early metal's d and 0.7 for a metal's p."}, "notes": ["Our DFT code projects the states on free atoms' orbitals, made orthogonal by Löwdin's method, and our own script averages over energy, so counts and shares are approximate.", "A shell's centre is the mean energy of the middle 80% of its filled states, over all its element's atoms, and its marks are the means around their 10% and 90% points. Its count includes its share of the bonds, so a formally empty shell has one too.", "Energies are from the Fermi level, and states are counted down to −12 eV, or −17 for Hf 5d. A shell may have gaps between its marks, so its centre is a mean and needn't be a level. Weight in a distant band can pull a mark far out, and the centre too.", "Densities of states are of both spins, and are converged to about 5%, except beside narrow peaks and in dips. Those at the Fermi level are averaged over about 0.1 eV, so beside a steep edge they take in its tail.", "The rest of the states lies in shells that aren't named, such as most elements' outer s, or in no orbital, as between the atoms. Most metals' empty p shells aren't projected on, so their neighbours' counts and shares take in part of that weight.", "These states are calculated without spin–orbit coupling, which would split Hf 5d and Pt 5d.", "The remaining notes are on the crystal's structure and ground state.", "r²SCAN puts the magnetic metals Cr, Fe and Co too low in energy beside many of their compounds, so one that has been made can seem unstable, most of all where that element is among its competing phases.", "r²SCAN can give a metal moments that are too large, or that the real one lacks, and can choose the wrong order."], "values": {"filled_shells": {"Hf 5d": {"electrons_per_atom": 3.0, "centre_eV": -3.33, "lower_mark_eV": -5.7, "upper_mark_eV": -0.8}, "Co 3d": {"electrons_per_atom": 7.7, "centre_eV": -2.21, "lower_mark_eV": -4.4, "upper_mark_eV": -0.7}, "Rh 4d": {"electrons_per_atom": 8.3, "centre_eV": -2.76, "lower_mark_eV": -5.1, "upper_mark_eV": -1.0}, "Pt 5d": {"electrons_per_atom": 8.9, "centre_eV": -3.95, "lower_mark_eV": -5.5, "upper_mark_eV": -1.6}}, "states_at_the_fermi_level_per_eV_per_atom": 0.38, "mean_states_per_eV_per_atom_in_ranges_from_the_fermi_level": {"−1.5 to 0 eV": 1.01, "−0.3 to 0 eV": 0.46, "0 to 0.3 eV": 0.36, "0 to 1.5 eV": 0.43}, "shares_at_the_fermi_level_percent": {"Co 3d": 44, "Rh 4d": 17, "Hf 5d": 14, "Pt 5d": 8, "the rest": 17}, "states_at_the_fermi_level_per_eV_per_atom_of_its_element": {"Hf 5d": 0.21, "Co 3d": 0.67, "Rh 4d": 0.25, "Pt 5d": 0.12}}, "structure": {"cell": {"a": 3.798, "b": 3.969, "c": 3.959}, "sites": [["Hf", "1a", 0, 0, 0], ["Co", "1g", 0, 0.5, 0.5], ["Rh", "1f", 0.5, 0.5, 0], ["Pt", "1d", 0.5, 0, 0.5]], "relaxed_in": "r²SCAN", "starting_structure": "a calculated one from the Alexandria database"}, "ground_state": {"method": "r²SCAN", "program": "our DFT code", "energy_above_hull_meV_per_atom": 20, "magnetic_order": "ferromagnetic"}, "notes_on_the_results": {"notes": ["Within 1.5 eV of the Fermi level the density of states, per eV and atom and averaged over about 0.1 eV, is highest (1.55) at −1.05 eV. Within 1.5 eV of the Fermi level it is lowest (0.33) at +0.45 eV."]}, "run_times": {"this_property": ["Our DFT code, r²SCAN single point with density of states (4 atoms, 9×9×9 k-mesh, 17×17×17 k-mesh for the density of states, spin-polarised): 34 s on 16 vCPUs (AMD EPYC)."]}}